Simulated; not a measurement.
{"guest": "S", "face": "Ta(110)", "about": "S in place of Ta, from the face inwards. That bears on whether it gathers at the face of a growing film of Ta, or is buried in it.", "method": "Plane-wave PAW DFT in VASP 6.6.1, with its usual datasets at 450 eV. rev-vdW-DF2 made the structures, from the proposals of the learned potential PET-MAD. RPBE, BEEF-vdW and r²SCAN+rVV10 are single points on those, with all lengths scaled to each one's own lattice. The face is an ideal one, in a small cell with no other defect, and energies are electronic unless they say otherwise. The slab is Ta48, 11.6 Å thick with its lowest 16 atoms held, in a cell of 0.62 nm² by 25.2 Å. Its k-mesh is 3×3 for structures and 4×4 shifted for energies, which are extrapolated from a Gaussian smearing of 0.2 eV, and have a dipole correction. The slab's runs have no spin, and each state was tested for a magnet from one start in rev-vdW-DF2. Against rev-vdW-DF2's, lengths are +1.2% in RPBE, +0.7% in BEEF-vdW, +0.1% in r²SCAN+rVV10. The guest is counted from H2S less H2, in the gas, and the atom that it replaces from solid Ta.", "search": "One Ta atom was replaced in each of 3 of its planes. At each site, PET-MAD relaxed 32 starts up to 1.5 Å off the site, and DFT the lowest one or two that stayed within 2.4 Å of it and left the other atoms on theirs. Any structure in which whole planes of the film had slid was set aside, even if lower, since these values are for the unfaulted film. The guest may be lower between the atoms, on top of the face, or where a neighbour has filled the site, none of which is sought here, and nor is any barrier.", "known_errors": ["Our check against measurements, mostly quoted ones, had only lone atoms in pure metals, with no halogen and only two on a lattice site. It added the interstitials' zero-point energies. For the deepest H's energy against the enthalpy of solution in the bulk, in 14 cases (H), rev-vdW-DF2 was off by a mean 0.11 eV (24% of their mean size), and by 21% in the changes between them, which met our mark. The first figure is 42% in RPBE, 52% in BEEF-vdW and 23% in r²SCAN+rVV10. For the face's state against the deepest, beside the enthalpy of segregation, in 15 cases (C, S, Si and H), rev-vdW-DF2 was off by a mean 0.29 eV (23% of their mean size), and by 56% in the changes between them, which missed our mark. The first figure is 25% in RPBE, 25% in BEEF-vdW and 30% in r²SCAN+rVV10. Those on a lattice site were off by 0.70 eV (50%) and 0.75 eV (79%), against measurements that we had marked beforehand as weak.", "In random samples, the differences between a case's states and tops moved by a mean 0.01 eV (1% of their mean size) and at most 0.10 eV, in 174 cases, with two more k-points each way in rev-vdW-DF2. Lone atoms' formation energies then moved by a mean 0.01 eV (1% of their mean size) and at most 0.14 eV, in 171 cases. The Bader charges' grid wasn't tested.", "Our DFT code, a second code with its own datasets, differed on the energies between states and tops by a mean 0.02 eV (1% of their mean size) and at most 0.14 eV, in 122 cases, and in r²SCAN+rVV10 by a mean 0.02 eV (1% of their mean size) and at most 0.15 eV, in 122 cases. It didn't repeat the formation energies.", "On lattice sites, a larger slab moved those differences in rev-vdW-DF2 by a mean 0.11 eV (13% of their mean size) and at most 0.53 eV, in 18 cases, and the formation energies by a mean 0.09 eV (5% of their mean size) and at most 0.59 eV, in 20 cases.", "Between the atoms, a larger slab moved those differences in rev-vdW-DF2 by a mean 0.08 eV (4% of their mean size) and at most 0.37 eV, in 9 cases, and the formation energies by a mean 0.05 eV (4% of their mean size) and at most 0.20 eV, in 9 cases.", "With three times the starts, on the same potential, 1 of 119 states and 1 of 15 tops were new or over 0.05 eV lower."], "sites": [{"site_under_the_outermost_atoms_Å": 0.0, "the_guest_lies": "beside or over the vacancy, rather than in it", "formation_energy_eV": {"rev-vdW-DF2": -2.08, "RPBE": -1.66, "BEEF-vdW": -1.95, "r²SCAN+rVV10": -2.21, "range": "0.55 eV, 28% of their mean size", "signs": "agree"}, "energy_over_that_at_4.6_Å_eV": {"rev-vdW-DF2": -2.08, "RPBE": -2.34, "BEEF-vdW": -2.35, "r²SCAN+rVV10": -2.4, "range": "0.32 eV, 14% of their mean size", "signs": "agree"}, "in_rev-vdW-DF2": {"move_off_the_site_Å": 1.33, "height_over_the_clean_face's_outermost_atoms_Å": 0.65, "nearest_neighbours_Å": {"Ta": [2.48, 2.49, 2.49, 2.82]}, "bader_charge_e": -1.1, "largest_move_of_a_film_atom_Å": 0.28, "it_and_its_neighbours_Å": "S 0.00 0.00 0.65; Ta 1.97 -1.39 0.06; Ta 1.74 1.63 -0.07; Ta -0.96 -2.19 -0.07; Ta 0.37 -0.26 -2.13"}}, {"site_under_the_outermost_atoms_Å": 2.2, "the_guest_lies": "in the site", "formation_energy_eV": {"rev-vdW-DF2": -0.05, "RPBE": 0.55, "BEEF-vdW": 0.31, "r²SCAN+rVV10": -0.05, "range": "0.60 eV, 250% of their mean size", "signs": "differ"}, "energy_over_that_at_4.6_Å_eV": {"rev-vdW-DF2": -0.05, "RPBE": -0.13, "BEEF-vdW": -0.1, "r²SCAN+rVV10": -0.23, "range": "0.18 eV, 141% of their mean size", "signs": "agree"}, "in_rev-vdW-DF2": {"move_off_the_site_Å": 0.73, "height_over_the_clean_face's_outermost_atoms_Å": -2.98, "nearest_neighbours_Å": {"Ta": [2.39, 2.4, 2.44, 2.78, 2.8, 2.85, 2.86]}, "bader_charge_e": -1.26, "largest_move_of_a_film_atom_Å": 1.09, "it_and_its_neighbours_Å": "S 0.00 0.00 -2.98; Ta -0.72 0.56 -0.77; Ta 1.43 -0.96 -4.66; Ta -1.43 1.07 -4.63; Ta 0.02 -2.65 -2.15; Ta -1.36 -1.84 -4.59; Ta 2.56 0.93 -2.14; Ta 1.33 1.96 -4.58"}}, {"site_under_the_outermost_atoms_Å": 4.6, "the_guest_lies": "in the site", "formation_energy_eV": {"rev-vdW-DF2": 0.0, "RPBE": 0.68, "BEEF-vdW": 0.41, "r²SCAN+rVV10": 0.18, "range": "0.68 eV, 214% of their mean size", "signs": "too near zero to tell"}, "in_rev-vdW-DF2": {"move_off_the_site_Å": 0.69, "height_over_the_clean_face's_outermost_atoms_Å": -5.04, "nearest_neighbours_Å": {"Ta": [2.54, 2.54, 2.57, 2.57, 2.67]}, "bader_charge_e": -1.17, "largest_move_of_a_film_atom_Å": 0.09, "it_and_its_neighbours_Å": "S 0.00 0.00 -5.04; Ta -2.44 -0.54 -4.58; Ta 0.30 -2.48 -4.58; Ta -1.07 1.37 -6.93; Ta 1.65 -0.55 -6.93; Ta -1.08 -1.53 -6.95"}}], "run_times": ["rev-vdW-DF2 single points on a crystal at several volumes in VASP (1 atoms): 398 s on 16 vCPUs (AMD EPYC).", "RPBE single points on a crystal at several volumes in VASP (1 atoms): 25 s on 16 vCPUs (AMD EPYC).", "BEEF-vdW single points on a crystal at several volumes in VASP (1 atoms): 386 s on 16 vCPUs (AMD EPYC).", "r²SCAN+rVV10 single points on a crystal at several volumes in VASP (1 atoms): 97 s on 16 vCPUs (AMD EPYC).", "a search with the learned potential PET-MAD, 4 runs (48 atoms): 24 to 194 s each on 16 vCPUs (AMD EPYC, Intel Xeon).", "rev-vdW-DF2 relaxation of a slab in VASP, with the learned potential PET-MAD choosing the steps, 6 runs (48 atoms): 705 to 1,195 s each on 16 vCPUs (AMD EPYC, Intel Xeon).", "rev-vdW-DF2 single point on a slab in VASP, with Bader's charges by critic2, 5 runs (48 atoms): 410 to 741 s each on 16 vCPUs (AMD EPYC).", "RPBE, BEEF-vdW and r²SCAN+rVV10 single points on a slab in VASP, 4 runs (48 atoms): 1,692 to 2,018 s each on 16 vCPUs (AMD EPYC, Intel Xeon).", "rev-vdW-DF2 test for spin in VASP, 4 runs (48 atoms): 1,242 to 4,463 s each on 16 vCPUs (AMD EPYC, Intel Xeon).", "rev-vdW-DF2 relaxation of a molecule, and its single points in four functionals, in VASP, 2 runs (2 to 3 atoms): 132 to 206 s each on 16 vCPUs (AMD EPYC)."]}